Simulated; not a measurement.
{"formula": "TiTeSe4", "space_group": "Imma", "property": "orbital make-up of the electronic states", "method": {"name": "r²SCAN+rVV10, with Löwdin's projections of the states", "program": "our DFT code", "known_error": "In our tests on 61 crystals, our DFT code and VASP agreed within 0.05 eV on a centre and 1 point on a share nine times in ten, but another choice of orbitals often changes a share by 10 to 60% of itself, and typically moves a centre by 0.1 eV, or by 0.3 for an early metal's d and 0.7 for a metal's p."}, "notes": ["Our DFT code projects the states on free atoms' orbitals, made orthogonal by Löwdin's method, and our own script averages over energy, so counts and shares are approximate.", "A shell's centre is the mean energy of the middle 80% of its filled states, over all its element's atoms, and its marks are the means around their 10% and 90% points. Its count includes its share of the bonds, so a formally empty shell has one too.", "Energies are from the valence-band top, and states are counted down to −17 eV. A shell may have gaps between its marks, so its centre is a mean and needn't be a level. Weight in a distant band can pull a mark far out, and the centre too.", "The shares of the highest filled and the lowest empty state are means over any states that are degenerate with them. Those within 0.3 eV can differ, since a flatter band nearby can outweigh that state.", "The rest of the states lies in shells that aren't named, such as most elements' outer s, or in no orbital, as between the atoms. Most metals' empty p shells aren't projected on, so their neighbours' counts and shares take in part of that weight.", "These states are calculated without spin–orbit coupling, which would split Se 4p and Te 5p."], "caution": "The crystal's structure or ground state is in some doubt; see the notes after the results.", "structure": {"cell": {"a": 7.315, "b": 7.739, "c": 10.918}, "sites": [["Ti", "4c", 0.25, 0.25, 0.25], ["Te", "4a", 0, 0, 0], ["Se", "8h", 0, 0.0144, 0.2514], ["Se", "8i", 0.2292, 0.25, 0.4861]], "relaxed_in": "r²SCAN+rVV10", "starting_structure": "a calculated one from the Alexandria database"}, "values": {"filled_shells": {"Ti 3d": {"electrons_per_atom": 2.6, "centre_eV": -2.86, "lower_mark_eV": null, "upper_mark_eV": -1.1}, "Te 5s": {"electrons_per_atom": 1.9, "centre_eV": -12.07, "lower_mark_eV": -15.4, "upper_mark_eV": -3.8}, "Te 5p": {"electrons_per_atom": 3.2, "centre_eV": null, "lower_mark_eV": null, "upper_mark_eV": -3.1}, "Se 4p": {"electrons_per_atom": 4.5, "centre_eV": -2.97, "lower_mark_eV": -5.5, "upper_mark_eV": -1.2}}, "shares_within_0.3_eV_of_the_valence_band_top_percent": {"Se 4p": 70, "Ti 3d": 14, "Te 5s": 11, "Te 5p": 3, "the rest": 2}, "shares_within_0.3_eV_of_the_conduction_band_bottom_percent": {"Ti 3d": 79, "Te 5p": 11, "Se 4p": 7, "the rest": 4}, "shares_of_the_highest_filled_state_percent": {"Se 4p": 86, "Te 5s": 13, "the rest": 1}, "shares_of_the_lowest_empty_state_percent": {"Ti 3d": 88, "Se 4p": 7, "the rest": 5}}, "ground_state": {"method": "r²SCAN+rVV10", "program": "our DFT code", "energy_above_hull_meV_per_atom": 25, "magnetic_order": "none"}, "notes_on_the_results": {"notes": ["Part of Te 5p lies far down, among the s bands, which pull its lower mark down to −11.7 eV, and can pull its centre too, which comes out at −5.61 eV, so neither is given as a value.", "Part of Ti 3d lies far down, among the s bands, which pull its lower mark down to −7.2 eV, so that isn't given as a value.", "The remaining notes are on the crystal's structure and ground state.", "In r²SCAN+rVV10, a gap as narrow as this crystal's is often half the real one, or less."]}, "run_times": {"this_property": ["Our DFT code, r²SCAN+rVV10 single point with density of states (12 atoms, 6×6×6 k-mesh, 11×11×11 k-mesh for the density of states): 56 s on 16 vCPUs (AMD EPYC)."]}}